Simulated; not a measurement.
{"formula": "Ba3BAsS7", "space_group": "Pnma", "property": "refractive index and optical absorption", "method": {"name": "r²SCAN+rVV10 by independent particles, moved to HSE06's gap, without excitons, local fields, phonons or spin–orbit coupling", "program": "dft", "known_error": "In our tests on 54 crystals with direct gaps over 1.2 eV, it missed the refractive index measured below the gap by 3% on average, while Abbe numbers were about a quarter too high, and absorption near the edge was often only half the measured."}, "notes": ["Local fields, which are strong in a molecule or a molecular ion, would lower the index most along its bonds, and can halve the birefringence.", "The onsets share the error of HSE06's gap. In our tests on 150 semiconductors to which it gave 1 to 4 eV, HSE06 missed the measured gap by 0.3 eV on average, and was up to about 1 eV too narrow in ionic ones.", "Coordinates of k are in the reciprocal axes of the conventional cell.", "The remaining notes are on the crystal's structure and ground state.", "The gap in r²SCAN+rVV10 is typically 20 to 30% too narrow, by our tests."], "structure": {"cell": {"a": 8.868, "b": 6.652, "c": 21.18}, "sites": [["Ba", "4c", 0.009, 0.25, 0.103], ["Ba", "4c", 0.4085, 0.25, 0.7757], ["Ba", "4c", 0.4882, 0.25, 0.0761], ["B", "4c", 0.2629, 0.25, 0.2279], ["As", "4c", 0.2352, 0.25, 0.9425], ["S", "4c", 0.0807, 0.25, 0.8638], ["S", "4c", 0.2094, 0.25, 0.3113], ["S", "4c", 0.4734, 0.25, 0.9186], ["S", "8d", 0.2103, 0.5136, 0.0007], ["S", "8d", 0.2178, 0.5178, 0.6834]], "relaxed_in": "r²SCAN+rVV10", "starting_structure": "a guess, made by putting other elements into another crystal's structure, and relaxing or resizing it with learned potentials"}, "values": {"refractive_index_at_long_wavelengths": 2.21, "electronic_permittivity": 4.89, "refractive_index_at_589_nm": 2.31, "refractive_index_at_589_nm_by_polarisation": {"along a": 2.23, "along b": 2.36, "along c": 2.33}, "birefringence_at_long_wavelengths": 0.098, "birefringence_at_589_nm": 0.127, "abbe_number": null, "onset_of_direct_absorption_at_1_per_μm_eV": 2.94, "onset_above_band_gap_eV": 0.42, "onset_of_direct_absorption_at_10_per_μm_eV": 4.05, "direct_absorption_at_589_nm_per_μm": 0, "efficiency_of_an_ideal_solar_cell_0.5_μm_thick_by_direct_absorption_percent": 5.1}, "ground_state": {"method": "r²SCAN+rVV10", "program": "dft", "energy_above_hull_meV_per_atom": 2, "magnetic_order": "none"}, "notes_on_the_results": {"notes": ["Every transition is moved up by 0.75 eV, which makes the least direct gap 2.52 eV, as in HSE06. That is also its band gap.", "The transition across r²SCAN+rVV10's least direct gap, at a point near k = (0.25, 0, 0), is forbidden or nearly so: its Kane energy 2|p|²/m is under 0.01 eV. The first transition at that point whose mean Kane energy is 1 eV or more lies 1.88 eV higher.", "Direct absorption that is under 1 per μm, but can still matter in a thick piece, begins at the least direct gap of 2.52 eV.", "Some polarisation reaches 1 per μm at 2.88 eV, and at 3.21 eV all of them do, a spread of 0.33 eV. By axis, it is first reached at 3.08 eV along a, 2.88 eV along b and 3.21 eV along c.", "Up to 10 eV, the mean ε₂, smoothed by 0.1 eV, has a peak of 8.1 at 7.5 eV.", "The mean index rises by 0.0881 from 656 to 486 nm, for an Abbe number of 14.9, which doesn't count, since the crystal absorbs at or near those wavelengths.", "Sunlight (AM1.5G) offers 6.0 mA/cm² above the band gap of 2.52 eV, of which a film 500 nm thick on a mirror, with no reflection at its front, absorbs 2.5. With only the radiative loss of a perfect absorber with that gap, a film's efficiency would be 5.1%."]}, "run_times": {"this_property": ["HSE06 single point with band energies (48 atoms, 6 k-points, bands at 8 k-points): 61 s on 32 vCPUs (AMD EPYC).", "r²SCAN+rVV10 single point with independent-particle optics (48 atoms, 16 k-points, 8-point k-mesh for the optics, 464 bands, k·p interpolation between the k-points): 1.7 min on 16 vCPUs (AMD EPYC).", "r²SCAN+rVV10 single point with independent-particle optics (48 atoms, 16 k-points, 1 k-point for the optics, 144 empty bands): 73 s on 16 vCPUs (AMD EPYC).", "Together these used 79 vCPU-minutes."]}}